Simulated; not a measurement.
{"formula": "Sb8Se9S3", "space_group": "P-1", "property": "infrared spectrum", "method": {"name": "r²SCAN+rVV10, from the harmonic vibrations at Γ and the Born charges, with the response to a field in r²SCAN", "program": "dft", "known_error": "In our tests of r²SCAN on 200 measured infrared and Raman lines of 41 crystals, half of the frequencies were within 1.6% and nine in ten within 7%, soft ones worst, but no intensity was compared with a measurement."}, "notes": ["By symmetry, the optical modes are 60Ag, seen in Raman spectra alone; and 57Au, seen in infrared spectra alone.", "Only a few kinds of bond are examined in naming a mode's motion, so it may also stretch others.", "The lines are at their harmonic, transverse frequencies. Stability away from Γ wasn't calculated. Intensities are areas, averaged over directions and for a mole of the formula as it's written. A relative one has the largest as 100, and is null where symmetry forbids the line. Only the main shares of the kinetic energy are given.", "The values leave out spin–orbit coupling.", "The remaining notes are on the crystal's structure and ground state.", "Without spin–orbit coupling, a narrow gap in r²SCAN+rVV10 of a compound of Sb, Te, Hg or Tl can be too wide as well as too narrow."], "caution": "Some of these results are doubtful; see the notes after them.", "structure": {"cell": {"a": 7.898, "b": 11.54, "c": 12.559, "alpha": 90.37, "beta": 108.2, "gamma": 90.02}, "sites": [["Sb", "2i", 0.0493, 0.0288, 0.3581], ["Sb", "2i", 0.1053, 0.171, 0.9699], ["Sb", "2i", 0.1381, 0.6721, 0.5292], ["Sb", "2i", 0.1985, 0.5413, 0.1464], ["Sb", "2i", 0.3139, 0.4683, 0.8601], ["Sb", "2i", 0.3562, 0.3255, 0.4668], ["Sb", "2i", 0.3852, 0.8298, 0.0282], ["Sb", "2i", 0.4452, 0.9642, 0.6465], ["Se", "2i", 0.0241, 0.306, 0.7915], ["Se", "2i", 0.0596, 0.4459, 0.3689], ["Se", "2i", 0.098, 0.6306, 0.9469], ["Se", "2i", 0.2277, 0.8086, 0.7103], ["Se", "2i", 0.2669, 0.1867, 0.2876], ["Se", "2i", 0.3109, 0.0521, 0.8715], ["Se", "2i", 0.3503, 0.8682, 0.4486], ["Se", "2i", 0.4382, 0.5566, 0.6272], ["Se", "2i", 0.4806, 0.6962, 0.2111], ["S", "2i", 0.1478, 0.1194, 0.5452], ["S", "2i", 0.1834, 0.9383, 0.1169], ["S", "2i", 0.3996, 0.382, 0.0477]], "relaxed_in": "r²SCAN+rVV10", "starting_structure": "an ordered model of a disordered alloy, made by putting other elements into a structure from the Materials Project or the Crystallography Open Database and relaxing it with the learned potential PET-OMat"}, "values": {"infrared_active_lines": 57, "strongest_line_cm-1": 89, "its_intensity_km_per_mol": 2697, "total_intensity_km_per_mol": 11271, "highest_polar_longitudinal_frequency_cm-1": 320, "lines": [{"frequency_cm-1": 19, "symmetry": "Au", "relative_intensity": 0, "raman_active": false, "kinetic_energy": "Sb 63%, Se 33%"}, {"frequency_cm-1": 30, "symmetry": "Au", "relative_intensity": 0, "raman_active": false, "kinetic_energy": "Sb 57%, Se 38%"}, {"frequency_cm-1": 32, "symmetry": "Ag", "relative_intensity": null, "raman_active": true, "kinetic_energy": "Sb 94%"}, {"frequency_cm-1": 33, "symmetry": "Ag", "relative_intensity": null, "raman_active": true, "kinetic_energy": "Sb 94%"}, {"frequency_cm-1": 34, "symmetry": "Au", "relative_intensity": 2, "raman_active": false, "kinetic_energy": "Sb 93%"}, {"frequency_cm-1": 36, "symmetry": "Au", "relative_intensity": 4, "raman_active": false, "kinetic_energy": "Sb 91%"}, {"frequency_cm-1": 38, "symmetry": "Au", "relative_intensity": 13, "raman_active": false, "kinetic_energy": "Sb 61%, Se 33%"}, {"frequency_cm-1": 42, "symmetry": "Ag", "relative_intensity": null, "raman_active": true, "kinetic_energy": "Sb 72%, Se 26%"}, {"frequency_cm-1": 44, "symmetry": "Ag", "relative_intensity": null, "raman_active": true, "kinetic_energy": "Sb 75%, Se 24%"}, {"frequency_cm-1": 47, "symmetry": "Ag", "relative_intensity": null, "raman_active": true, "kinetic_energy": "Sb 91%"}, {"frequency_cm-1": 48, "symmetry": "Ag", "relative_intensity": null, "raman_active": true, "kinetic_energy": "Sb 86%"}, {"frequency_cm-1": 48, "symmetry": "Au", "relative_intensity": 8, "raman_active": false, "kinetic_energy": "Sb 80%, Se 20%"}, {"frequency_cm-1": 49, "symmetry": "Au", "relative_intensity": 8, "raman_active": false, "kinetic_energy": "Sb 84%"}, {"frequency_cm-1": 53, "symmetry": "Ag", "relative_intensity": null, "raman_active": true, "kinetic_energy": "Sb 74%, Se 25%"}, {"frequency_cm-1": 54, "symmetry": "Au", "relative_intensity": 0, "raman_active": false, "kinetic_energy": "Sb 53%, Se 46%"}, {"frequency_cm-1": 54, "symmetry": "Ag", "relative_intensity": null, "raman_active": true, "kinetic_energy": "Sb 77%, Se 19%"}, {"frequency_cm-1": 55, "symmetry": "Au", "relative_intensity": 1, "raman_active": false, "kinetic_energy": "Sb 56%, Se 35%"}, {"frequency_cm-1": 55, "symmetry": "Au", "relative_intensity": 0, "raman_active": false, "kinetic_energy": "Sb 68%, Se 30%"}, {"frequency_cm-1": 56, "symmetry": "Ag", "relative_intensity": null, "raman_active": true, "kinetic_energy": "Sb 74%, Se 24%"}, {"frequency_cm-1": 56, "symmetry": "Ag", "relative_intensity": null, "raman_active": true, "kinetic_energy": "Sb 77%, Se 20%"}, {"frequency_cm-1": 56, "symmetry": "Au", "relative_intensity": 1, "raman_active": false, "kinetic_energy": "Sb 69%, Se 27%"}, {"frequency_cm-1": 62, "symmetry": "Ag", "relative_intensity": null, "raman_active": true, "kinetic_energy": "Sb 65%, Se 34%"}, {"frequency_cm-1": 62, "symmetry": "Au", "relative_intensity": 3, "raman_active": false, "kinetic_energy": "Sb 64%, Se 33%"}, {"frequency_cm-1": 63, "symmetry": "Au", "relative_intensity": 2, "raman_active": false, "kinetic_energy": "Sb 70%, Se 29%"}, {"frequency_cm-1": 64, "symmetry": "Ag", "relative_intensity": null, "raman_active": true, "kinetic_energy": "Sb 68%, Se 30%"}, {"frequency_cm-1": 66, "symmetry": "Au", "relative_intensity": 54, "raman_active": false, "kinetic_energy": "Sb 59%, Se 39%"}, {"frequency_cm-1": 67, "symmetry": "Au", "relative_intensity": 2, "raman_active": false, "kinetic_energy": "Sb 74%, Se 21%"}, {"frequency_cm-1": 67, "symmetry": "Ag", "relative_intensity": null, "raman_active": true, "kinetic_energy": "Sb 71%, Se 24%"}, {"frequency_cm-1": 69, "symmetry": "Ag", "relative_intensity": null, "raman_active": true, "kinetic_energy": "Sb 68%, Se 29%"}, {"frequency_cm-1": 71, "symmetry": "Au", "relative_intensity": 5, "raman_active": false, "kinetic_energy": "Sb 71%, Se 21%"}, {"frequency_cm-1": 72, "symmetry": "Ag", "relative_intensity": null, "raman_active": true, "kinetic_energy": "Sb 70%, Se 26%"}, {"frequency_cm-1": 73, "symmetry": "Au", "relative_intensity": 4, "raman_active": false, "kinetic_energy": "Sb 77%"}, {"frequency_cm-1": 75, "symmetry": "Ag", "relative_intensity": null, "raman_active": true, "kinetic_energy": "Sb 57%, Se 39%"}, {"frequency_cm-1": 79, "symmetry": "Au", "relative_intensity": 2, "raman_active": false, "kinetic_energy": "Se 71%, Sb 24%"}, {"frequency_cm-1": 79, "symmetry": "Ag", "relative_intensity": null, "raman_active": true, "kinetic_energy": "Se 73%, Sb 22%"}, {"frequency_cm-1": 82, "symmetry": "Au", "relative_intensity": 6, "raman_active": false, "kinetic_energy": "Se 62%, Sb 30%"}, {"frequency_cm-1": 83, "symmetry": "Ag", "relative_intensity": null, "raman_active": true, "kinetic_energy": "Se 63%, Sb 27%"}, {"frequency_cm-1": 87, "symmetry": "Ag", "relative_intensity": null, "raman_active": true, "kinetic_energy": "Sb 52%, Se 47%"}, {"frequency_cm-1": 88, "symmetry": "Au", "relative_intensity": 14, "raman_active": false, "kinetic_energy": "Se 67%, Sb 32%"}, {"frequency_cm-1": 88, "symmetry": "Ag", "relative_intensity": null, "raman_active": true, "kinetic_energy": "Se 62%, Sb 36%"}, {"frequency_cm-1": 89, "symmetry": "Au", "relative_intensity": 100, "raman_active": false, "kinetic_energy": "Se 55%, Sb 36%", "motion": "stretches Sb–Se"}, {"frequency_cm-1": 92, "symmetry": "Au", "relative_intensity": 22, "raman_active": false, "kinetic_energy": "Se 48%, Sb 44%"}, {"frequency_cm-1": 93, "symmetry": "Ag", "relative_intensity": null, "raman_active": true, "kinetic_energy": "Se 66%, Sb 30%"}, {"frequency_cm-1": 93, "symmetry": "Au", "relative_intensity": 2, "raman_active": false, "kinetic_energy": "Se 58%, Sb 38%"}, {"frequency_cm-1": 94, "symmetry": "Au", "relative_intensity": 1, "raman_active": false, "kinetic_energy": "Se 60%, Sb 32%", "motion": "stretches Sb–Se"}, {"frequency_cm-1": 97, "symmetry": "Ag", "relative_intensity": null, "raman_active": true, "kinetic_energy": "Sb 60%, Se 34%"}, {"frequency_cm-1": 101, "symmetry": "Ag", "relative_intensity": null, "raman_active": true, "kinetic_energy": "Se 66%, Sb 32%"}, {"frequency_cm-1": 103, "symmetry": "Ag", "relative_intensity": null, "raman_active": true, "kinetic_energy": "Sb 58%, Se 39%"}, {"frequency_cm-1": 105, "symmetry": "Au", "relative_intensity": 0, "raman_active": false, "kinetic_energy": "Se 53%, Sb 44%"}, {"frequency_cm-1": 106, "symmetry": "Ag", "relative_intensity": null, "raman_active": true, "kinetic_energy": "Se 60%, Sb 38%"}, {"frequency_cm-1": 107, "symmetry": "Au", "relative_intensity": 2, "raman_active": false, "kinetic_energy": "Sb 46%, Se 45%"}, {"frequency_cm-1": 110, "symmetry": "Ag", "relative_intensity": null, "raman_active": true, "kinetic_energy": "Sb 58%, Se 35%"}, {"frequency_cm-1": 112, "symmetry": "Ag", "relative_intensity": null, "raman_active": true, "kinetic_energy": "Sb 52%, Se 39%"}, {"frequency_cm-1": 115, "symmetry": "Au", "relative_intensity": 4, "raman_active": false, "kinetic_energy": "Se 39%, Sb 32%, S 30%"}, {"frequency_cm-1": 118, "symmetry": "Ag", "relative_intensity": null, "raman_active": true, "kinetic_energy": "Se 73%, Sb 20%", "motion": "stretches Sb–Se"}, {"frequency_cm-1": 120, "symmetry": "Ag", "relative_intensity": null, "raman_active": true, "kinetic_energy": "Se 85%", "motion": "stretches Sb–Se"}, {"frequency_cm-1": 121, "symmetry": "Ag", "relative_intensity": null, "raman_active": true, "kinetic_energy": "Se 82%, Sb 15%", "motion": "stretches Sb–Se"}, {"frequency_cm-1": 124, "symmetry": "Au", "relative_intensity": 1, "raman_active": false, "kinetic_energy": "Se 64%, Sb 33%", "motion": "stretches Sb–Se"}, {"frequency_cm-1": 124, "symmetry": "Ag", "relative_intensity": null, "raman_active": true, "kinetic_energy": "Se 74%, Sb 25%", "motion": "stretches Sb–Se"}, {"frequency_cm-1": 125, "symmetry": "Au", "relative_intensity": 5, "raman_active": false, "kinetic_energy": "Se 61%, Sb 31%", "motion": "stretches Sb–Se"}, {"frequency_cm-1": 126, "symmetry": "Ag", "relative_intensity": null, "raman_active": true, "kinetic_energy": "Se 76%, Sb 20%", "motion": "stretches Sb–Se"}, {"frequency_cm-1": 128, "symmetry": "Ag", "relative_intensity": null, "raman_active": true, "kinetic_energy": "Se 89%", "motion": "stretches Sb–Se"}, {"frequency_cm-1": 130, "symmetry": "Au", "relative_intensity": 0, "raman_active": false, "kinetic_energy": "Se 92%", "motion": "stretches Sb–Se"}, {"frequency_cm-1": 131, "symmetry": "Au", "relative_intensity": 2, "raman_active": false, "kinetic_energy": "Se 94%", "motion": "stretches Sb–Se"}, {"frequency_cm-1": 134, "symmetry": "Ag", "relative_intensity": null, "raman_active": true, "kinetic_energy": "Se 73%", "motion": "stretches Sb–Se"}, {"frequency_cm-1": 138, "symmetry": "Ag", "relative_intensity": null, "raman_active": true, "kinetic_energy": "Se 76%", "motion": "stretches Sb–Se"}, {"frequency_cm-1": 141, "symmetry": "Ag", "relative_intensity": null, "raman_active": true, "kinetic_energy": "Se 70%, Sb 15%", "motion": "stretches Sb–Se"}, {"frequency_cm-1": 141, "symmetry": "Au", "relative_intensity": 2, "raman_active": false, "kinetic_energy": "Se 92%", "motion": "stretches Sb–Se"}, {"frequency_cm-1": 142, "symmetry": "Au", "relative_intensity": 5, "raman_active": false, "kinetic_energy": "Se 85%", "motion": "stretches Sb–Se"}, {"frequency_cm-1": 146, "symmetry": "Ag", "relative_intensity": null, "raman_active": true, "kinetic_energy": "Se 76%, Sb 17%", "motion": "stretches Sb–Se"}, {"frequency_cm-1": 146, "symmetry": "Au", "relative_intensity": 6, "raman_active": false, "kinetic_energy": "Se 75%, Sb 19%", "motion": "stretches Sb–Se"}, {"frequency_cm-1": 151, "symmetry": "Au", "relative_intensity": 2, "raman_active": false, "kinetic_energy": "Se 57%, S 33%", "motion": "stretches Sb–Se"}, {"frequency_cm-1": 153, "symmetry": "Au", "relative_intensity": 3, "raman_active": false, "kinetic_energy": "Se 67%, Sb 23%", "motion": "stretches Sb–Se"}, {"frequency_cm-1": 153, "symmetry": "Ag", "relative_intensity": null, "raman_active": true, "kinetic_energy": "S 41%, Se 41%, Sb 17%", "motion": "stretches Sb–Se and Sb–S"}, {"frequency_cm-1": 154, "symmetry": "Au", "relative_intensity": 11, "raman_active": false, "kinetic_energy": "Se 67%, Sb 25%", "motion": "stretches Sb–Se"}, {"frequency_cm-1": 155, "symmetry": "Ag", "relative_intensity": null, "raman_active": true, "kinetic_energy": "Se 67%, Sb 20%", "motion": "stretches Sb–Se"}, {"frequency_cm-1": 158, "symmetry": "Ag", "relative_intensity": null, "raman_active": true, "kinetic_energy": "Se 64%, Sb 26%", "motion": "stretches Sb–Se"}, {"frequency_cm-1": 160, "symmetry": "Au", "relative_intensity": 4, "raman_active": false, "kinetic_energy": "Se 63%, S 20%, Sb 17%", "motion": "stretches Sb–Se"}, {"frequency_cm-1": 162, "symmetry": "Ag", "relative_intensity": null, "raman_active": true, "kinetic_energy": "Se 49%, S 28%, Sb 23%", "motion": "stretches Sb–Se"}, {"frequency_cm-1": 164, "symmetry": "Au", "relative_intensity": 35, "raman_active": false, "kinetic_energy": "Se 70%, Sb 17%", "motion": "stretches Sb–Se"}, {"frequency_cm-1": 165, "symmetry": "Ag", "relative_intensity": null, "raman_active": true, "kinetic_energy": "Se 51%, S 32%, Sb 17%", "motion": "stretches Sb–Se"}, {"frequency_cm-1": 166, "symmetry": "Au", "relative_intensity": 4, "raman_active": false, "kinetic_energy": "Se 60%, S 25%", "motion": "stretches Sb–Se"}, {"frequency_cm-1": 167, "symmetry": "Ag", "relative_intensity": null, "raman_active": true, "kinetic_energy": "Se 64%, S 19%, Sb 17%", "motion": "stretches Sb–Se"}, {"frequency_cm-1": 168, "symmetry": "Au", "relative_intensity": 3, "raman_active": false, "kinetic_energy": "Se 68%, Sb 18%", "motion": "stretches Sb–Se"}, {"frequency_cm-1": 171, "symmetry": "Au", "relative_intensity": 4, "raman_active": false, "kinetic_energy": "Se 54%, S 33%", "motion": "stretches Sb–Se"}, {"frequency_cm-1": 176, "symmetry": "Ag", "relative_intensity": null, "raman_active": true, "kinetic_energy": "Se 62%, Sb 32%", "motion": "stretches Sb–Se"}, {"frequency_cm-1": 177, "symmetry": "Ag", "relative_intensity": null, "raman_active": true, "kinetic_energy": "Se 58%, Sb 35%", "motion": "stretches Sb–Se"}, {"frequency_cm-1": 178, "symmetry": "Au", "relative_intensity": 2, "raman_active": false, "kinetic_energy": "Se 48%, Sb 31%, S 21%", "motion": "stretches Sb–Se"}, {"frequency_cm-1": 180, "symmetry": "Au", "relative_intensity": 5, "raman_active": false, "kinetic_energy": "Se 39%, S 38%, Sb 23%", "motion": "stretches Sb–Se"}, {"frequency_cm-1": 181, "symmetry": "Au", "relative_intensity": 7, "raman_active": false, "kinetic_energy": "S 43%, Se 31%, Sb 26%", "motion": "stretches Sb–Se"}, {"frequency_cm-1": 182, "symmetry": "Ag", "relative_intensity": null, "raman_active": true, "kinetic_energy": "Se 52%, Sb 34%", "motion": "stretches Sb–Se"}, {"frequency_cm-1": 184, "symmetry": "Ag", "relative_intensity": null, "raman_active": true, "kinetic_energy": "Se 42%, Sb 29%, S 29%", "motion": "stretches Sb–Se"}, {"frequency_cm-1": 186, "symmetry": "Ag", "relative_intensity": null, "raman_active": true, "kinetic_energy": "S 40%, Se 36%, Sb 23%", "motion": "stretches Sb–Se"}, {"frequency_cm-1": 187, "symmetry": "Au", "relative_intensity": 4, "raman_active": false, "kinetic_energy": "Se 50%, Sb 31%, S 19%", "motion": "stretches Sb–Se"}, {"frequency_cm-1": 189, "symmetry": "Ag", "relative_intensity": null, "raman_active": true, "kinetic_energy": "Se 43%, S 31%, Sb 26%", "motion": "stretches Sb–Se"}, {"frequency_cm-1": 193, "symmetry": "Ag", "relative_intensity": null, "raman_active": true, "kinetic_energy": "Se 55%, Sb 34%", "motion": "stretches Sb–Se"}, {"frequency_cm-1": 196, "symmetry": "Au", "relative_intensity": 2, "raman_active": false, "kinetic_energy": "Se 56%, Sb 34%", "motion": "stretches Sb–Se"}, {"frequency_cm-1": 200, "symmetry": "Au", "relative_intensity": 10, "raman_active": false, "kinetic_energy": "Sb 40%, Se 38%, S 22%", "motion": "stretches Sb–Se"}, {"frequency_cm-1": 201, "symmetry": "Ag", "relative_intensity": null, "raman_active": true, "kinetic_energy": "Se 59%, Sb 27%", "motion": "stretches Sb–Se"}, {"frequency_cm-1": 201, "symmetry": "Au", "relative_intensity": 3, "raman_active": false, "kinetic_energy": "Se 49%, Sb 33%, S 19%", "motion": "stretches Sb–Se"}, {"frequency_cm-1": 205, "symmetry": "Ag", "relative_intensity": null, "raman_active": true, "kinetic_energy": "Se 59%, Sb 39%", "motion": "stretches Sb–Se"}, {"frequency_cm-1": 206, "symmetry": "Au", "relative_intensity": 7, "raman_active": false, "kinetic_energy": "Sb 40%, Se 33%, S 27%", "motion": "stretches Sb–Se"}, {"frequency_cm-1": 207, "symmetry": "Ag", "relative_intensity": null, "raman_active": true, "kinetic_energy": "S 41%, Se 41%, Sb 18%", "motion": "stretches Sb–Se"}, {"frequency_cm-1": 210, "symmetry": "Ag", "relative_intensity": null, "raman_active": true, "kinetic_energy": "Se 45%, S 31%, Sb 24%", "motion": "stretches Sb–Se"}, {"frequency_cm-1": 212, "symmetry": "Au", "relative_intensity": 0, "raman_active": false, "kinetic_energy": "Se 50%, Sb 31%, S 19%", "motion": "stretches Sb–Se"}, {"frequency_cm-1": 215, "symmetry": "Ag", "relative_intensity": null, "raman_active": true, "kinetic_energy": "Se 52%, Sb 36%", "motion": "stretches Sb–Se"}, {"frequency_cm-1": 217, "symmetry": "Ag", "relative_intensity": null, "raman_active": true, "kinetic_energy": "Se 42%, S 34%, Sb 24%", "motion": "stretches Sb–Se"}, {"frequency_cm-1": 217, "symmetry": "Au", "relative_intensity": 3, "raman_active": false, "kinetic_energy": "Se 55%, Sb 40%", "motion": "stretches Sb–Se"}, {"frequency_cm-1": 226, "symmetry": "Au", "relative_intensity": 0, "raman_active": false, "kinetic_energy": "Se 56%, Sb 39%", "motion": "stretches Sb–Se"}, {"frequency_cm-1": 253, "symmetry": "Au", "relative_intensity": 12, "raman_active": false, "kinetic_energy": "S 85%", "motion": "stretches Sb–S"}, {"frequency_cm-1": 257, "symmetry": "Ag", "relative_intensity": null, "raman_active": true, "kinetic_energy": "S 87%", "motion": "stretches Sb–S"}, {"frequency_cm-1": 276, "symmetry": "Ag", "relative_intensity": null, "raman_active": true, "kinetic_energy": "S 78%, Sb 20%", "motion": "stretches Sb–S"}, {"frequency_cm-1": 282, "symmetry": "Au", "relative_intensity": 5, "raman_active": false, "kinetic_energy": "S 76%, Sb 19%", "motion": "stretches Sb–S"}, {"frequency_cm-1": 312, "symmetry": "Ag", "relative_intensity": null, "raman_active": true, "kinetic_energy": "S 85%", "motion": "stretches Sb–S"}, {"frequency_cm-1": 314, "symmetry": "Ag", "relative_intensity": null, "raman_active": true, "kinetic_energy": "S 85%", "motion": "stretches Sb–S"}, {"frequency_cm-1": 316, "symmetry": "Au", "relative_intensity": 8, "raman_active": false, "kinetic_energy": "S 80%, Sb 19%", "motion": "stretches Sb–S"}, {"frequency_cm-1": 317, "symmetry": "Au", "relative_intensity": 1, "raman_active": false, "kinetic_energy": "S 79%, Sb 19%", "motion": "stretches Sb–S"}]}, "ground_state": {"method": "r²SCAN+rVV10", "program": "dft", "energy_above_hull_meV_per_atom": 3, "magnetic_order": "none"}, "notes_on_the_results": {"notes": ["The Born charges, as means over directions and each element's atoms, are 4.51 for Sb, −2.98 for Se and −3.07 for S. A line's dipole needn't follow from the mean Born charges, since their principal values run from 1.59 to 7.26 for Sb, from −4.80 to −1.04 for Se and from −4.31 to −1.02 for S.", "The lowest vibration at Γ, at 19 cm⁻¹, is too near zero to tell whether the crystal would distort."]}, "run_times": {"this_property": ["r²SCAN+rVV10 finite-difference Γ-point phonons with their ground state, 2 runs (40 atoms): 54 min (24 k-points) and 3.0 h (84 k-points) on 16 vCPUs (AMD EPYC).", "r²SCAN DFPT permittivity and Born charges with their ground state (40 atoms, 24 k-points, further k-points of its own for the field's response): 11 min on 16 vCPUs (AMD EPYC).", "Together these used 66 vCPU-hours."]}}